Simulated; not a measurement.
{"formula": "Ta5Ga3", "space_group": "I4/mcm", "property": "optical response and colour of a metal", "method": {"name": "r²SCAN", "program": "dft", "known_error": "In our tests on 21 metals, its reflectance near 633 nm missed the measured one by 4 percentage points in the median, but by 19 to 28 in copper, TiN and AuAl₂, and in an earlier test by 38 in VN."}, "notes": ["The spectrum is that of independent particles, without local fields or spin–orbit coupling. The free electrons' damping isn't calculated, but taken as 0.1 eV. The transitions between bands are smeared by 0.1 eV, and their lifetimes, which would smooth peaks and dips, are left out.", "A reflectance is a flat surface's at normal incidence, and the colour is that of its mirror reflection in daylight. They and ε are means over polarisations. The film is free-standing and has that mean ε, and the sunlight is AM1.5G. The sphere is far smaller than the wavelength, and a value for a range is a mean over photon energy.", "The lowest plasmon is taken as the first energy at which ε₁ rises through zero with an ε₂ under 2, or under 5 if that zero is sharp. The strongest peak of energy loss can lie far higher. Over 8 eV ε₁ often grazes zero, so the plasmon can be many eV wide, and another zero could have counted. Its energy hasn't been tested against measurement."], "values": {"unscreened_plasma_energy_of_free_electrons_eV": 2.74, "least_unscreened_plasma_energy_over_polarisations_eV": 2.03, "polarisation_of_plasmon_and_onset": "along c", "lowest_plasmon_eV": 20.4, "interband_onset_eV": null, "reflectance_percent": {"450 nm": 51, "550 nm": 49, "633 nm": 52, "650 nm": 52}, "permittivity_at_633_nm": {"ε1": 4.8, "ε2": 21}, "interband_ε2": {"0.5 eV": 77, "0.75 eV": 42, "1 eV": 29, "1.25 eV": 25, "1.5 eV": 25, "2 eV": 20, "3 eV": 18, "5 eV": 9.9}, "colour_CIELAB": {"L*": 76, "a*": 2, "b*": -1, "C*": 3}, "sunlight_absorbed_by_an_opaque_piece_percent": 45, "daylight_through_a_10_nm_film_percent": 23, "width_of_hyperbolic_range_eV": 0.0, "absorption_of_a_small_sphere_in_water_um2_per_um3": {"400 to 700 nm": 11, "700 to 1350 nm": 4.8}, "mean_interband_ε2_from_800_to_2500_nm": 36}, "structure": {"cell": {"a": 10.207, "c": 5.095}, "sites": [["Ta", "4b", 0, 0.5, 0.25], ["Ta", "16k", 0.0756, 0.2215, 0], ["Ga", "4a", 0, 0, 0.25], ["Ga", "8h", 0.1654, 0.6654, 0]], "relaxed_in": "r²SCAN", "starting_structure": "a calculated one from the Materials Project"}, "ground_state": {"method": "r²SCAN", "program": "dft", "energy_above_hull_meV_per_atom": 14, "magnetic_order": "none"}, "notes_on_the_results": {"notes": ["The free electrons' plasma energy is 2.74 eV (2.0 across c and 3.8 along c). The plasmon is given for light polarised along c, where the crystal conducts best. That polarisation's ε₁ first rises through zero at 1.27 eV, but with an ε₂ of 27 that is too damped to count as a plasmon. The lowest zero that is sharp, or has little loss, is the plasmon at 20.40 eV.", "For light polarised along c, the ε₂ of the transitions between bands is already over 1 at 0.3 eV, the lowest energy that is looked at, so no onset is given. A clear window, in which it stays under 1 just above the plasmon, is looked for only where the plasmon lies under 5 eV.", "At 633 nm, by axis, ε is 7.3 + 22i across c and −0.17 + 19i along c. Depending on the polarisation, it reflects 51% across c and 53% along c, a contrast of 2 points.", "The absorption of a small sphere of it in water has no strong, clear peak between 0.5 and 5 eV, but rises to 48 μm² per μm³ by 5 eV. The sphere's plasmon needs ε₁ near −3.5 and a small ε₂.", "From 3.73 eV to 5.37 eV, ε₁ is negative for one polarisation and positive for another, and that is the widest of several such stretches. But to count as hyperbolic it has to be larger in size than ε₂ in both, and no such range is 0.05 eV wide. Within that stretch it comes nearest at 4.24 eV, where ε is 1.4 + 12i across c and −1.6 + 13i along c."]}, "run_times": {"this_property": ["r²SCAN single point with independent-particle optics (16 atoms, 320 k-points, 129 empty bands): 79 min on 4 vCPUs (AMD EPYC)."]}}